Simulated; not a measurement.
{"material": "amorphous SiO₂/largely crystalline HfO₂ with an oxide layer of 50% La and 50% Na, at 10.9×10¹⁴ cations/cm²", "family": "thinner and thicker dipole layers between amorphous silica and largely crystalline hafnia", "design": {"dopant": "Na", "codopant": "La", "share": 50, "cations": 12}, "added_cations_1e14_per_cm2": {"La": 5.44, "Na": 5.44}, "method": "Learned potentials made this structure. NEP89 quenched the two films, and PET-MAD relaxed them, and then, with every mass set to 25 u, melted the middle of the stack at 5000 K, held it at 3200 K for 4.5 ps, cooled it to 1400 K in 9 ps and then to 100 K, and relaxed it. r²SCAN at 500 eV (PAW, Γ point, dipole correction) then relaxed it for up to 12 steps, towards 0.12 eV/Å. Atoms tagged 0 stayed where the potentials put them, and those tagged 2 moved as one body. The undoped stacks' and crystalline oxides' values were calculated beforehand in the DFT code, with the same PAW files. A threshold shift is the vacuum step of a blank, which is the same stack with a layer of HfO₂, less this stack's. The blank's layer has as many cations as this one. What HSE06 adds to the blank is taken from a blank with eight. No cell was tested for whether bonds still join the silica to the hafnia.", "check_against_measurements": "At this dose the method failed its check. With La, Al and Y, mean shifts from the blank were 0.37 V off, where predicting no shift gives 0.29, though the three came out in the measured order. From the stack with no layer, which wasn't the check's zero, they were 0.20 V off. The measured values were interpolated or scaled from other doses, and the other elements and quantities are unchecked at this one. Measured with La alone, in other stacks: −55 mV for each 10¹⁴/cm² (Suarez-Segovia et al., IEEE Electron Device Letters), and −0.35 V from a cap of unknown dose (Sato et al., VLSI Symposium 2008). No measured shift was compared for Na.", "limits": "There is no silicon channel, gate metal or fixed charge, and the layer was put at the interface by hand. The potentials have no explicit long-range electrostatics. PET-MAD's energies favour large dipoles more than r²SCAN's do, so it probably exaggerates differences between layers. The slab's free faces can set its gap. The melt's height is fixed by an assumed volume for each oxide, which the added thickness mostly repeats.", "note": "This is one small glass. Its step scatters from glass to glass by 0.6 to 1.2 V, depending on the layer, so only the mean of many is a prediction. A state's shares are as the DFT code divides it among the atoms, and another division would give other shares.", "zero_of_the_shifts": "The blank only adds HfO₂ to HfO₂, which should shift nothing, yet its vacuum step lies 0.41 ± 0.05 V from that of the stack with no layer, for an unknown cause. So the zero of these shifts is unsure by about that much, and those from the blank were mostly more negative than the measured ones.", "threshold_shift_of_all_cells_V": {"mean": -1.613, "standard_error": 0.081, "cells": 126, "mean_from_the_stack_with_no_layer": -1.198}, "r2SCAN": {"vacuum_step_hafnia_less_silica_eV": -0.114, "slab_gap_eV": 3.913, "highest_filled_state_shares": {"O": 0.96, "Si": 0.0, "Hf": 0.04, "La": 0.0, "Na": 0.0}, "lowest_empty_state_shares": {"O": 0.48, "Si": 0.05, "Hf": 0.21, "La": 0.21, "Na": 0.05}, "threshold_shift_V": -1.696, "largest_force_left_eV_per_angstrom": 0.502, "dopants": {"La": {"effective_coordination_number": 5.79, "oxygen_bond_angstrom": 2.474, "share_of_its_oxygens_on_Si": 0.52, "share_of_its_oxygens_on_Hf": 0.56}, "Na": {"effective_coordination_number": 3.67, "oxygen_bond_angstrom": 2.347, "share_of_its_oxygens_on_Si": 0.52, "share_of_its_oxygens_on_Hf": 0.48}}, "Si_O_Si_bridges": 41, "oxygens_on_one_Si": 14, "O_O_bonds": 0}, "structure_from_the_learned_potentials": {"cell_angstrom": [10.5, 10.5, 30.0], "elements": "O Si Si Si O O O Si O O O Si Si O Si O Si Si Si O Si O O Si O O O Si Si O O O O O Si O O Si O O Si O O O O Si O O Si O O O O Si O Si O O O Si Si O O Si O O O O O O O O Hf O O Hf O O O O Hf O O Hf Hf O Hf O O O Hf O Hf O O O O O Hf O Hf O O O Hf O O Hf O O Hf Hf O O Hf O O O O Hf Hf O O O O Hf O Hf O O Hf O O O Hf O O O Hf O Hf O O Hf La O O Na O Na O O La O Na Na La O La O O La O Na La O O Na", "tags": "111000111110010001101110010110011100010110000011001010110000011100100001212122111212211222111112212121112212111121222211221111222212112222221121111111111111111111111111", "positions_angstrom": [[2.808, 3.632, 12.139], [4.315, 3.828, 11.519], [6.339, 7.47, 9.194], [1.159, 3.825, 6.012], [6.919, 7.622, 6.027], [6.469, 1.469, 6.249], [10.27, 4.016, 9.895], [9.518, 2.681, 10.568], [0.238, 7.118, 19.663], [7.495, 0.391, 11.319], [5.19, 7.783, 12.437], [8.874, 3.632, 6.337], [10.361, 4.846, 8.512], [4.269, 10.159, 11.365], [3.841, 4.795, 5.816], [1.033, 4.197, 7.598], [7.846, 0.888, 6.926], [7.186, 1.157, 9.942], [4.768, 10.128, 9.836], [4.77, 3.497, 5.416], [7.725, 6.276, 14.407], [10.133, 1.209, 10.138], [1.593, 7.23, 11.55], [8.081, 8.376, 6.911], [1.217, 0.791, 8.248], [9.515, 3.004, 12.128], [1.856, 8.238, 7.429], [4.4, 9.19, 12.653], [0.558, 10.491, 9.519], [8.982, 2.022, 6.631], [10.392, 9.069, 8.881], [5.478, 2.894, 12.015], [5.526, 8.703, 9.79], [6.93, 5.775, 13.02], [2.26, 1.358, 7.146], [3.602, 4.779, 7.415], [3.718, 9.927, 8.639], [0.324, 1.635, 14.967], [2.317, 4.683, 5.223], [7.909, 2.637, 10.141], [2.358, 3.549, 13.717], [7.567, 8.204, 8.471], [1.594, 2.268, 5.997], [10.159, 4.002, 5.386], [4.715, 6.122, 5.494], [6.066, 3.047, 6.3], [4.605, 5.429, 11.804], [5.579, 1.004, 9.623], [0.318, 7.854, 7.905], [0.245, 6.421, 8.678], [1.436, 9.882, 10.754], [8.157, 9.908, 6.37], [0.153, 9.232, 17.598], [4.162, 3.597, 8.357], [0.019, 2.777, 16.075], [5.883, 6.395, 11.96], [7.372, 3.883, 5.775], [3.384, 2.216, 7.958], [7.768, 0.681, 8.512], [3.17, 9.232, 7.263], [5.41, 7.195, 6.504], [3.989, 3.951, 9.899], [6.667, 6.583, 10.522], [1.403, 8.738, 12.005], [5.585, 6.609, 8.019], [2.811, 0.039, 6.369], [2.79, 9.038, 13.029], [9.612, 7.793, 6.784], [8.996, 4.578, 7.66], [4.389, 8.449, 6.572], [5.712, 3.369, 7.872], [5.115, 9.897, 13.91], [4.171, 10.462, 24.348], [5.512, 6.839, 18.286], [5.643, 10.463, 22.963], [3.05, 10.166, 20.701], [2.878, 8.72, 24.72], [8.163, 6.961, 22.769], [3.953, 5.79, 20.228], [8.709, 9.924, 19.517], [4.565, 0.45, 18.117], [8.167, 3.462, 22.77], [6.055, 9.666, 18.24], [4.171, 3.463, 24.351], [6.755, 5.215, 23.255], [4.794, 0.414, 20.14], [7.383, 5.809, 17.713], [5.638, 6.964, 22.961], [0.072, 1.712, 24.771], [0.072, 8.714, 24.774], [5.101, 3.628, 16.006], [6.979, 1.744, 21.111], [6.214, 3.254, 20.008], [6.612, 1.716, 18.593], [1.15, 0.317, 15.534], [2.918, 10.464, 22.762], [5.319, 8.711, 24.776], [3.857, 9.628, 16.511], [9.423, 3.462, 24.351], [9.148, 5.532, 14.498], [1.505, 5.217, 23.249], [4.38, 2.979, 20.228], [6.548, 5.124, 20.887], [2.578, 7.173, 18.351], [1.508, 1.715, 23.248], [0.387, 6.966, 22.958], [6.575, 8.719, 21.091], [6.758, 1.713, 23.256], [1.805, 1.658, 20.999], [4.398, 1.879, 16.689], [3.822, 5.53, 18.145], [5.714, 7.021, 20.328], [5.643, 3.464, 22.964], [3.942, 8.322, 20.529], [1.507, 8.715, 23.247], [0.392, 10.464, 22.957], [0.07, 5.214, 24.774], [5.316, 5.214, 24.777], [8.634, 4.3, 17.634], [2.539, 3.515, 20.543], [9.421, 6.963, 24.351], [8.169, 10.457, 22.77], [1.508, 5.187, 21.157], [5.724, 4.253, 17.967], [7.83, 7.892, 14.267], [6.873, 10.455, 20.078], [2.916, 3.465, 22.767], [9.426, 10.461, 24.35], [8.129, 5.215, 24.724], [8.132, 1.715, 24.726], [2.039, 8.761, 17.244], [2.876, 5.219, 24.72], [2.401, 4.163, 18.633], [3.914, 5.25, 16.178], [6.756, 8.713, 23.254], [2.911, 6.972, 22.765], [0.39, 3.465, 22.958], [2.879, 1.716, 24.719], [4.168, 6.965, 24.349], [5.32, 1.713, 24.777], [2.211, 7.031, 20.482], [1.506, 8.865, 21.143], [8.129, 8.712, 24.727], [9.379, 8.158, 18.768], [8.232, 1.847, 16.828], [9.377, 1.136, 14.447], [6.726, 5.976, 15.696], [10.468, 5.226, 12.509], [3.746, 3.135, 14.478], [2.652, 6.748, 14.119], [1.525, 4.795, 14.232], [1.34, 7.639, 15.764], [6.206, 8.693, 16.04], [6.788, 2.861, 15.231], [9.322, 5.89, 21.055], [10.182, 0.337, 20.885], [9.832, 9.029, 15.192], [1.448, 2.171, 13.856], [3.356, 0.715, 14.797], [7.803, 6.912, 19.389], [0.097, 9.0, 12.907], [0.111, 5.168, 16.288], [8.872, 7.118, 17.013], [8.526, 9.017, 11.948], [7.522, 2.194, 13.013], [2.68, 10.314, 18.695], [7.857, 10.11, 16.145], [2.664, 6.035, 10.108]]}, "structure_after_r2SCAN": {"cell_angstrom": [10.5, 10.5, 30.0], "elements": "O Si Si Si O O O Si O O O Si Si O Si O Si Si Si O Si O O Si O O O Si Si O O O O O Si O O Si O O Si O O O O Si O O Si O O O O Si O Si O O O Si Si O O Si O O O O O O O O Hf O O Hf O O O O Hf O O Hf Hf O Hf O O O Hf O Hf O O O O O Hf O Hf O O O Hf O O Hf O O Hf Hf O O Hf O O O O Hf Hf O O O O Hf O Hf O O Hf O O O Hf O O O Hf O Hf O O Hf La O O Na O Na O O La O Na Na La O La O O La O Na La O O Na", "tags": "111000111110010001101110010110011100010110000011001010110000011100100001212122111212211222111112212121112212111121222211221111222212112222221121111111111111111111111111", "positions_angstrom": [[2.645, 4.02, 12.045], [4.226, 3.851, 11.555], [6.315, 7.516, 9.18], [1.159, 3.825, 6.012], [6.919, 7.622, 6.027], [6.469, 1.469, 6.249], [10.255, 4.038, 9.905], [9.43, 2.732, 10.569], [0.031, 8.147, 19.226], [7.454, 0.52, 11.312], [5.026, 7.838, 12.349], [8.874, 3.632, 6.337], [10.361, 4.846, 8.512], [4.136, 10.209, 11.283], [3.841, 4.795, 5.816], [1.033, 4.197, 7.598], [7.846, 0.888, 6.926], [7.163, 1.246, 9.913], [4.76, 10.187, 9.814], [4.77, 3.497, 5.416], [7.643, 6.781, 14.34], [10.068, 1.269, 10.093], [1.169, 7.245, 11.319], [8.081, 8.376, 6.911], [1.217, 0.791, 8.248], [9.349, 3.014, 12.129], [1.856, 8.238, 7.429], [4.149, 9.211, 12.547], [0.49, 10.537, 9.494], [8.982, 2.022, 6.631], [10.392, 9.069, 8.881], [5.098, 2.707, 12.227], [5.573, 8.794, 9.771], [6.978, 6.042, 13.002], [2.26, 1.358, 7.146], [3.602, 4.779, 7.415], [3.718, 9.927, 8.639], [0.437, 2.086, 15.035], [2.317, 4.683, 5.223], [7.863, 2.734, 10.007], [2.287, 4.179, 13.652], [7.567, 8.204, 8.471], [1.594, 2.268, 5.997], [10.159, 4.002, 5.386], [4.715, 6.122, 5.494], [6.066, 3.047, 6.3], [4.748, 5.389, 11.754], [5.557, 1.068, 9.598], [0.318, 7.854, 7.905], [0.245, 6.421, 8.678], [1.377, 9.961, 10.714], [8.157, 9.908, 6.37], [-0.234, 10.228, 17.171], [4.162, 3.597, 8.357], [-0.045, 3.173, 16.138], [5.864, 6.51, 11.937], [7.372, 3.883, 5.775], [3.384, 2.216, 7.958], [7.768, 0.681, 8.512], [3.17, 9.232, 7.263], [5.41, 7.195, 6.504], [3.98, 3.895, 9.913], [6.669, 6.681, 10.517], [1.183, 8.74, 11.845], [5.585, 6.609, 8.019], [2.811, 0.039, 6.369], [2.57, 8.903, 12.817], [9.612, 7.793, 6.784], [8.996, 4.578, 7.66], [4.389, 8.449, 6.572], [5.712, 3.369, 7.872], [4.754, 10.003, 13.799], [3.86, 11.44, 24.006], [5.334, 7.762, 18.064], [5.332, 11.442, 22.621], [2.87, 11.092, 20.388], [2.567, 9.698, 24.378], [7.852, 7.94, 22.426], [3.67, 6.656, 19.942], [8.555, 11.04, 19.161], [4.466, 1.277, 17.8], [7.855, 4.441, 22.428], [6.164, 10.681, 17.858], [3.86, 4.441, 24.008], [6.444, 6.194, 22.912], [4.659, 1.234, 19.821], [7.255, 6.667, 17.641], [5.327, 7.942, 22.619], [-0.239, 2.69, 24.429], [-0.24, 9.692, 24.431], [5.197, 4.518, 15.789], [6.684, 2.738, 20.841], [5.894, 4.21, 19.71], [6.456, 2.642, 18.379], [1.48, 0.892, 15.477], [2.606, 11.442, 22.42], [5.008, 9.69, 24.434], [3.83, 10.44, 16.341], [9.112, 4.441, 24.009], [9.182, 6.376, 14.594], [1.193, 6.195, 22.907], [4.047, 3.829, 19.781], [6.241, 6.062, 20.597], [2.446, 8.161, 18.057], [1.197, 2.693, 22.905], [0.076, 7.944, 22.616], [6.355, 9.676, 20.771], [6.447, 2.691, 22.914], [1.521, 2.673, 20.653], [4.38, 2.713, 16.419], [3.613, 6.536, 17.862], [5.468, 7.965, 20.104], [5.332, 4.442, 22.622], [3.716, 9.234, 20.254], [1.196, 9.694, 22.904], [0.081, 11.443, 22.615], [-0.242, 6.192, 24.431], [5.005, 6.192, 24.434], [8.738, 5.413, 17.671], [2.267, 4.504, 20.197], [9.11, 7.942, 24.008], [7.858, 11.435, 22.428], [1.187, 6.169, 20.798], [5.652, 5.15, 17.784], [7.542, 8.375, 14.031], [6.713, 11.459, 19.892], [2.604, 4.444, 22.424], [9.114, 11.439, 24.008], [7.818, 6.194, 24.382], [7.821, 2.694, 24.383], [1.76, 9.81, 16.926], [2.564, 6.197, 24.378], [2.052, 5.187, 18.237], [3.885, 6.161, 15.944], [6.445, 9.692, 22.912], [2.6, 7.951, 22.422], [0.079, 4.444, 22.616], [2.568, 2.694, 24.377], [3.857, 7.943, 24.007], [5.008, 2.691, 24.434], [1.944, 7.997, 20.13], [1.268, 9.851, 20.788], [7.818, 9.691, 24.384], [9.068, 9.179, 18.495], [8.043, 2.076, 16.754], [9.596, 1.398, 14.486], [6.626, 6.43, 15.59], [10.248, 5.71, 12.544], [3.762, 4.02, 14.32], [2.553, 7.239, 14.399], [1.38, 5.369, 14.14], [1.128, 8.423, 15.667], [5.961, 9.264, 15.84], [6.796, 3.504, 15.135], [9.153, 6.814, 20.722], [10.173, 1.302, 20.422], [9.626, 9.378, 14.865], [1.495, 2.762, 13.942], [3.623, 1.487, 14.479], [7.644, 7.853, 19.26], [-0.136, 9.103, 12.703], [0.16, 5.555, 16.4], [8.19, 8.367, 16.81], [8.282, 9.009, 11.739], [7.472, 2.084, 13.215], [2.487, 11.242, 18.416], [7.2, 11.13, 15.136], [2.391, 5.792, 10.335]]}, "run_times": ["melt and quench of 2 cells with the learned potential PET-MAD, 64 runs (168 atoms): 3,001 to 10,819 s each on 4 vCPUs (AMD EPYC, Intel Xeon).", "r²SCAN relaxation, 126 runs (168 atoms): 140 to 1,086 s each on 16 vCPUs (AMD EPYC, Intel Xeon).", "HSE06 single point, 4 runs (168 atoms): 629 to 934 s each on 16 vCPUs (AMD EPYC, Intel Xeon)."]}